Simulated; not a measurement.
{"title": "Diffusion of Os through AuAl₂, by Al vacancies", "series": ["Guests in AuAl₂, on the Al site", "Os in intermetallic compounds, on a host atom's site"], "method": "Plane-wave PAW DFT in our DFT code, in a neutral periodic cell of the ideal crystal, of fixed size, at 0 K, with no zero-point energy or spin–orbit coupling. The learned potential PET-MAD-S 1.6 proposed starting structures, and gives none of the values. r²SCAN relaxed them with quicker settings: a 2×2×2 k-mesh, a smearing of 0.2 eV, coarser grids, larger cores for a host's late metals, and plane waves that fade out around 390 eV. r²SCAN's energies are single points at those structures, on a 6×6×6 mesh (interpolated from a coarser one) with that cutoff at 570 eV and a search for lower electronic and magnetic states, and are extrapolated from a smearing of 0.1 eV to none. PBEsol, RPBE and optB86b-vdW gave single points on the coarse mesh, with spin only where r²SCAN has moments and with those structures stretched to each one's own lattice, and take r²SCAN's correction for the mesh.", "search": "The potential found 28 forms and tried 156 paths between them. r²SCAN then made 20 relaxations, screened the saddles that could matter by single points, and made 19 climbing-image elastic bands, from bent starts. No saddle's vibrations were calculated. The search allows one vacancy, within 5.5 Å of the guest, and at most one host atom on a wrong site, so it leaves out clusters of vacancies. This is diffusion through the perfect lattice, while in a real film grain boundaries are often much faster.", "definitions": "The migration barrier is the highest saddle of the lowest path found on which the guest can travel without end, over the defect's lowest form. The pair has to travel as a whole, so the vacancy must also get round the guest, or leave it and come back. A binding energy is positive where the two attract. The activation energies are the highest saddle over the lone guest on its site, with and without the cost of making the vacancy, and hold at low temperature while few guests are paired. But where a vacancy costs less than the binding energy, most guests on these sites are paired in equilibrium, so the one with equilibrium vacancies counts from the pair, and equals the migration barrier. Clusters aren't allowed for. A guest that prefers another sort of site has to pay that difference too. A removed host atom goes to a reservoir at either of two limits. Each is where the host meets that pure element (face-centred cubic Au; face-centred cubic Al) or, if that comes first, where the other element's vacancies cost nothing. Each method has its own limits, which are named as in r²SCAN. These are outer bounds, which ignore antisites, the host's other compounds and any that the guest would form. A relaxation volume is by how much the defect would swell a free crystal, and directions are on the conventional cell's three axes.", "known_errors": "Against measurements, the main method's activation energies with equilibrium vacancies, taken at a pure element's chemical potential or midway between the two and not at these records' narrower limits, were 51% off on average (2.25 eV, and at worst 101% too high, for Mo in MoSi₂) for 10 cases in TiC, ZrC, NbC, NiAl, MoSi₂, TiSi₂, CoSi₂ and TiN, and 9 were too high. That misses our mark for the values. The other functionals erred alike. The cell's size and the search's limits explain a part. The rest, which wasn't tested, is probably that real samples are off stoichiometry, and diffuse by clusters of defects or along boundaries. So diffusion in a real film may be many decades faster. The barrier wasn't checked apart from the other terms. In tests, a final mesh 1.6 times as dense moved 9 barriers by 0.01 eV on average (0.4% of their size, and 0.03 eV at most), and 21 vacancies' formation energies by 0.03 eV on average (1.4% of their size, and 0.13 eV at most). Cells of twice the size moved 14 barriers by 0.09 eV on average (3.0% of their size, and 0.39 eV at most), and 12 vacancies' formation energies by 0.07 eV on average (2.3% of their size, and 0.29 eV at most). VASP in our DFT code's place moved 7 barriers by 0.01 eV on average (0.3% of their size, and 0.02 eV at most), and 4 vacancies' formation energies by 0.01 eV on average (0.3% of their size, and 0.02 eV at most). The search can miss a lower path or form. Of 53 routes that a test searched again, twice as hard and with other potentials, 4 ended with a saddle or a resting form over 0.1 eV lower, and 2 with one that much higher, by up to 23% of the barrier. Binding energies are less sure in proportion. The denser mesh moved 7 of them by 0.03 eV on average (9% of their size, and 0.06 eV at most), and the larger cells moved 10 by 0.04 eV (10%, and 0.14 eV at most).", "host": {"name": "AuAl₂", "structure": "fluorite", "space_group": "Fm-3m (225)", "r²SCAN lattice constants, Å": [6.012, 6.012, 6.012], "r²SCAN bulk modulus, GPa": 118, "supercell": "96 sites, at least 12.02 Å from their images", "formation energy, eV per atom": {"r²SCAN": -0.48, "PBEsol": -0.45, "RPBE": -0.42, "optB86b-vdW": -0.44}, "r²SCAN mean Bader charges, e": {"Au": -3.81, "Al": 1.9}, "r²SCAN chemical potentials, in eV from the pure elements'": {"Au-rich": {"Au": 0.0, "Al": -0.73}, "Al-rich": {"Au": -1.45, "Al": 0.0}}}, "values": {"migration barrier, eV": {"PBEsol": 2.53, "RPBE": 2.46, "optB86b-vdW": 2.32}, "vacancy's formation energy, eV": {"against pure Al": {"r²SCAN": 1.9, "PBEsol": 1.92, "RPBE": 1.49, "optB86b-vdW": 1.74}, "Au-rich": {"r²SCAN": 1.18, "PBEsol": 1.24, "RPBE": 0.86, "optB86b-vdW": 1.08}, "Al-rich": {"r²SCAN": 1.9, "PBEsol": 1.92, "RPBE": 1.49, "optB86b-vdW": 1.74}}, "activation energy with equilibrium vacancies, eV": {"Au-rich": {"PBEsol": 2.53, "RPBE": 2.46, "optB86b-vdW": 2.32}, "Al-rich": {"PBEsol": 2.73, "RPBE": 2.46, "optB86b-vdW": 2.35}}, "r²SCAN binding energy of a pair 5.21 Å apart, partly with the quicker settings, eV": -0.05, "the path's highest hop that moves the guest": {"in which": "the guest moves 2.63 Å and an atom of Au moves 2.27 Å", "its top over the lowest pair, eV": {"PBEsol": 2.53, "RPBE": 2.46, "optB86b-vdW": 2.32}}, "directions": "That barrier is for travel in all three dimensions."}, "rates": {"about": "Each is log₁₀ of a rate in s⁻¹, as ν exp(−E/kT) with that functional's energy. ν is 2.4 THz, the frequency in a sine-shaped well of the limiting hop's r²SCAN height, length and mass. That leaves out the entropy and the number of equivalent hops, which can add two or more decades, and an error of 0.1 eV is 0.75 decades at 400 °C.", "one pair's passages over the highest saddle": {"100 °C": {"r²SCAN": -25.3, "PBEsol": -21.8, "RPBE": -20.8, "optB86b-vdW": -18.9}, "400 °C": {"r²SCAN": -8.5, "PBEsol": -6.5, "RPBE": -6.0, "optB86b-vdW": -5.0}, "800 °C": {"r²SCAN": -0.7, "PBEsol": 0.5, "RPBE": 0.8, "optB86b-vdW": 1.5}}}, "the lowest form, in r²SCAN": {"form": "The guest lies off the sites, 2.55 Å from the nearest. Empty sites: Al (2.7 Å from the guest), Al (7.9 Å from the guest).", "guest's nearest atoms' distances, Å": {"Al": [2.59, 2.63, 2.63, 2.63, 2.63, 2.63, 2.63], "Au": [3.0, 3.0, 3.0, 3.05, 3.05, 3.05]}, "guest's Bader charge, e": -2.28, "guest's Bader volume, Å³": 25.8, "guest's moment, μB": 0.0, "relaxation volume, Å³": -4.0, "atoms around the guest (x y z from it, Å)": "Al 1.49 -1.49 1.49; Al 1.41 1.56 -1.56; Al -1.56 -1.42 -1.56; Al -1.57 1.56 1.42; Al 1.50 -1.50 -1.55; Al 1.50 1.55 1.50; Al -1.55 -1.50 1.50; Au 3.00 0.03 -0.03; Au -0.03 -3.00 -0.03; Au -0.03 0.03 3.00; Au -0.04 3.05 -0.04; Au -3.05 0.04 -0.04; Au -0.04 0.03 -3.05"}, "the highest saddle, in r²SCAN": {"on a hop in which": "the guest moves 2.63 Å and an atom of Au moves 2.27 Å", "guest's nearest atoms' distances, Å": {"Al": [2.41, 2.41, 2.48, 2.51, 3.04], "Au": [2.99, 2.99]}, "guest's Bader charge, e": -2.38, "guest's Bader volume, Å³": 31.4, "guest's moment, μB": 0.0, "relaxation volume, Å³": -7.0, "atoms around the guest (x y z from it, Å)": "Al 1.34 -0.33 -1.97; Al -1.98 -0.33 1.34; Al 0.82 -2.19 0.83; Al -1.76 -0.32 -1.76; Au -0.36 1.22 2.70; Au 2.70 1.22 -0.36; Al 1.12 2.60 1.12; Au -1.26 -2.86 -1.26"}, "path": {"about": "Energies here are r²SCAN's with the quicker settings, over form A, which is the lowest with the final ones. These hops can be repeated without end, and each round advances the guest by 4.25 Å along [1 1 0] on average.", "forms": {"A": {"energy, eV": 0.0, "form": "The guest lies off the sites, 2.55 Å from the nearest. Empty sites: Al (2.7 Å from the guest), Al (7.9 Å from the guest)."}, "B": {"energy, eV": -0.01, "form": "The guest lies off the sites, 2.55 Å from the nearest. Empty sites: Al (2.7 Å from the guest), Al (5.0 Å from the guest)."}, "C": {"energy, eV": 0.19, "form": "The guest lies off the sites, 2.54 Å from the nearest. Empty sites: Al (2.7 Å from the guest), Al (6.6 Å from the guest)."}, "D": {"energy, eV": 0.67, "form": "The guest lies off the sites, 2.55 Å from the nearest. Empty or shared sites: Al (2.6 Å from the guest), Al (2.6 Å from the guest), Al (2.7 Å from the guest), Au (3.0 Å from the guest), Al (5.0 Å from the guest). An atom of Al lies off the sites, 2.55 Å from the guest. An atom of Al lies off the sites, 2.55 Å from the guest. An atom of Au (4.2 Å from the guest) lies off the sites, 2.61 Å from an atom of Al."}, "E": {"energy, eV": 0.6, "form": "The guest lies off the sites, 2.51 Å from the nearest. Empty or shared sites: Al (2.7 Å from the guest), Au (3.1 Å from the guest), Al (5.0 Å from the guest). An atom of Au (4.5 Å from the guest) lies off the sites, 2.52 Å from an atom of Al."}, "F": {"energy, eV": 0.7, "form": "The guest lies off the sites, 2.51 Å from the nearest. Empty or shared sites: Al (2.7 Å from the guest), Au (3.1 Å from the guest), Al (5.0 Å from the guest). An atom of Au (4.4 Å from the guest) lies off the sites, 2.56 Å from an atom of Al."}, "G": {"energy, eV": 0.06, "form": "The guest lies off the sites, 2.53 Å from the nearest. Empty sites: Al (2.7 Å from the guest), Al (5.0 Å from the guest)."}, "H": {"energy, eV": 1.18, "form": "The guest lies off the sites, 0.91 Å from the nearest. Empty or shared sites: Au (0.9 Å from the guest), Al (1.7 Å from the guest). An atom of Au (3.0 Å from the guest) stands on a site of Al."}}, "hops": [{"from": "B", "to": "C", "in which": "an atom of Al moves 3.0 Å", "top, eV": 1.19}, {"from": "C", "to": "B", "in which": "an atom of Al moves 3.0 Å", "top, eV": 1.19}, {"from": "B", "to": "D", "in which": "an atom of Au moves 1.78 Å", "top, eV": 0.76}, {"from": "D", "to": "E", "in which": "an atom of Al moves 1.83 Å", "top, eV": 0.75}, {"from": "E", "to": "F", "in which": "an atom of Al moves 2.61 Å", "top, eV": 0.81}, {"from": "F", "to": "G", "in which": "an atom of Au moves 2.0 Å", "top, eV": 0.72}, {"from": "G", "to": "H", "in which": "the guest moves 2.63 Å and an atom of Au moves 2.27 Å", "top, eV": 2.77}, {"from": "H", "to": "G", "in which": "the guest moves 2.63 Å and an atom of Au moves 2.27 Å", "top, eV": 2.77}, {"from": "G", "to": "F", "in which": "an atom of Au moves 2.0 Å", "top, eV": 0.72}, {"from": "F", "to": "E", "in which": "an atom of Al moves 2.61 Å", "top, eV": 0.81}, {"from": "E", "to": "D", "in which": "an atom of Al moves 1.83 Å", "top, eV": 0.75}, {"from": "D", "to": "B", "in which": "an atom of Au moves 1.78 Å", "top, eV": 0.76}]}, "run_times": ["r²SCAN relaxation of the perfect supercell, in our DFT code (96 atoms): 43 s on 16 vCPUs (AMD EPYC).", "r²SCAN single points at the full cutoff, on the fine mesh with a search for lower electronic states, and on the coarse mesh, in our DFT code, 7 runs (95 to 96 atoms): 27 to 42 s each on one H100.", "single points in PBEsol, RPBE, optB86b-vdW, in our DFT code, 4 runs (95 to 96 atoms): 9 to 21 s each on one H100.", "relaxations of a reference crystal or molecule in each functional, in our DFT code, 8 runs (1 to 3 atoms): 6 to 31 s each on 8 vCPUs (AMD EPYC, Intel Xeon, Intel Xeon 6975P-C).", "a search for forms and paths with the learned potential PET-MAD-S 1.6, which only proposes structures (95 atoms): 1,608 s on 8 vCPUs (Intel Xeon).", "a stretch of the search for the lowest path, which is many r²SCAN relaxations and elastic bands, in our DFT code (95 atoms): 409 s on one H100.", "a search for single sites' forms with the learned potential PET-MAD-S 1.6, which only proposes structures, 2 runs (95 to 96 atoms): 58 to 202 s each on 4 vCPUs (Intel Xeon).", "r²SCAN relaxations of one site, in our DFT code, 2 runs (95 to 96 atoms): 123 to 315 s each on 8 vCPUs (AMD EPYC, AMD EPYC 9755)."]}